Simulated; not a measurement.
{"material": "Cr(110) on In₂O₃(110) (bixbyite structure)", "family": "metal films on oxides and halides", "design": {"metal": "Cr(110)", "substrate": "In2O3(110)"}, "interface": "Cr(110) on In₂O₃(110) (bixbyite structure)", "metal_structure": "bcc", "model": "A clean film on a clean face, at 0 K. It is strained to a common cell with at least six of its atoms to a layer, and never to a smaller one or a multiple of that, even where the two lattices match, so it usually meets the face at many different sites. The work of adhesion is the work to part them, or twice the metal's surface energy if that is less. The contact angle follows from it by the Young–Dupré equation.", "method": "r²SCAN+rVV10 with PAW at 450 eV, in our DFT code. The learned potential PET-MAD searched for the face's reconstruction and the film's placing, and DFT relaxed the lowest that it found, with the ceramic's lower half held and the film's outer layers rigid. There is no dipole correction. Each material's crystal and surface energy, and an insulator's band edges, were calculated once beforehand, and aren't among this design's timed runs.", "check_against_measurements": {"summary": "The work of adhesion was compared with published wetting, mostly read at second hand (Harding 1970, Ogino 1973, Li 1992, Gladkikh 2015, and others). Nearly all is of liquid drops, whose works were divided by 0.78, the median ratio of the liquids' measured tensions to the calculated surface energies. On 46 pairs, changes were 0.73 J/m² off, against 0.84 for predicting none, but changes of substrate alone were no better than predicting none, and Fe, Co and Ni on silica came out about 1 J/m² too low. So the least change is supported only for a change of metal. A single contact angle, fitted to all pairs, does better, at 0.60. Pairs that reacted in the laboratory were left out, though some are allowed here, such as Ti on MgO. The angle was not scored, and the height and the barrier are unchecked. Three pairs that were found later, on Y₂O₃ and BaTiO₃, were missed by 0.4 to 0.6 J/m², and leave those figures nearly as they are. Only 16 of the listed crystals were compared, so the rest are unchecked, as are films of Sb, Bi and compounds.", "properties": {"work of adhesion": {"bar": "missed, with an error in a change of 0.73 J/m² where at most 0.45 was allowed, and 73% of signs right where 80% were needed", "least_change_taken_as_resolved": "0.8 J/m²"}}, "failed": {"a work of adhesion's change between two substrates": "an error in a change of 0.68 J/m², against a bar of 0.45 and 0.60 for predicting no change"}}, "warnings": ["A barrier below about 1 eV may be no barrier at all, since r²SCAN's Fermi level stops near its own conduction edge, which lies up to 0.8 eV below HSE06's.", "This method makes chromium far too magnetic, with 2.4 to 2.8 μB inside test films and a lattice constant of 2.945 Å in our DFT code, and 2.7 μB and 2.950 Å for the crystal in VASP, against a measured 0.62 μB and 2.884 Å (as quoted by Harris-Lee et al. 2021, arXiv:2103.02532). Held nonmagnetic, in cells of other strains, its surface energy was a quarter higher, and its work to part about 0.1 J/m² higher on three oxides and 1.0 higher on one nitride. So its values needn't be real chromium's.", "The pair was screened for reactions by a potential with no spin, which can miss this metal's."], "caution": "Some of these results are doubtful; see the notes after them.", "work_of_adhesion_J_per_m2": 2.97, "work_to_part_J_per_m2": 2.97, "work_to_part_before_sides_relax_J_per_m2": 6.49, "work_to_part_by_PET_MAD_J_per_m2": 2.75, "given_back_as_sides_relax_J_per_m2": {"film": 0.23, "ceramic": 3.29}, "contact_angle_degrees": 93, "metal_surface_energy_J_per_m2": 3.13, "ceramic_surface_energy_mean_of_both_faces_J_per_m2": 1.53, "first_layer_above_highest_ceramic_atom_angstrom": 1.11, "first_layer_to_nearest_ceramic_atom": {"Cr–O": {"least_angstrom": 1.87, "mean_angstrom": 2.14, "film_atoms": 12, "film_atoms_near_the_least": 10, "near_means_within_angstrom": 0.35}, "Cr–In": {"least_angstrom": 2.59, "mean_angstrom": 2.92, "film_atoms": 12, "film_atoms_near_the_least": 6, "near_means_within_angstrom": 0.35}}, "in_the_top_angstrom_of_a_cell_of_the_bare_face": "6 O and 4 In", "area_angstrom2": 72.5, "film_principal_strains": [-0.0072, -0.0072], "angle_as_laid_between_film_shortest_in_plane_bond_and_face_shortest_repeat_degrees": 15.8, "k_mesh": [3, 3, 1], "electron_barrier_with_HSE06_edges_eV": -0.6, "ceramic_HSE06_gap_on_its_mesh_eV": 2.65, "barrier_range_over_the_middle_atoms_eV": 0.71, "barrier_definition": "The bulk's HSE06 conduction edge, lined up on the electrostatic potential at the slab's middle atoms, less the slab's r²SCAN+rVV10 Fermi level. The range is the span of those atoms' line-ups. That span is between single sites of a thin, relaxed slab, and isn't the mean's error. In 173 test designs the innermost atoms alone moved the mean by at most about 0.25 eV.", "bulk_HSE06_and_r2SCAN_edges_seconds_on_16_CPUs": 905, "structure_relaxed_by_PET_MAD": {"cell_angstrom": [[-2.924, 8.27, 0.0], [-8.772, 0.0, 0.0], [0.0, 0.0, 32.043]], "elements": ["O", "O", "In", "O", "In", "In", "O", "In", "O", "O", "In", "O", "O", "O", "In", "In", "O", "O", "O", "In", "O", "O", "In", "O", "In", "In", "O", "In", "O", "O", "In", "O", "O", "O", "In", "In", "O", "O", "O", "In", "O", "O", "In", "O", "In", "In", "O", "In", "O", "O", "In", "O", "O", "O", "In", "In", "O", "O", "O", "In", "O", "O", "In", "O", "In", "In", "O", "In", "O", "O", "In", "O", "O", "O", "In", "In", "O", "O", "O", "In", "Cr", "Cr", "Cr", "Cr", "Cr", "Cr", "Cr", "Cr", "Cr", "Cr", "Cr", "Cr", "Cr", "Cr", "Cr", "Cr", "Cr", "Cr", "Cr", "Cr", "Cr", "Cr", "Cr", "Cr", "Cr", "Cr", "Cr", "Cr", "Cr", "Cr", "Cr", "Cr", "Cr", "Cr", "Cr", "Cr", "Cr", "Cr", "Cr", "Cr", "Cr", "Cr", "Cr", "Cr", "Cr", "Cr", "Cr", "Cr"], "positions_angstrom": [[-2.297, 0.1, 5.5], [-5.029, 2.054, 5.558], [-7.102, 1.827, 5.794], [-2.67, 5.756, 5.714], [-7.319, 8.248, 5.914], [-10.227, 4.133, 5.922], [-9.108, 2.392, 5.707], [-4.64, 6.4, 6.093], [-6.766, 6.178, 6.046], [-9.488, 8.102, 6.023], [-1.639, 1.166, 7.237], [-9.19, 5.175, 7.426], [-6.83, 2.932, 7.524], [-2.48, 3.176, 7.482], [-4.596, 2.817, 7.577], [-10.438, 6.943, 7.495], [-4.889, 4.915, 7.729], [-3.763, 0.78, 7.808], [-3.724, 7.526, 7.733], [-7.096, 5.075, 7.827], [-9.633, 8.266, 9.02], [-0.692, 1.842, 9.082], [-10.03, 3.982, 9.168], [-6.516, 6.555, 9.336], [-7.315, 2.078, 9.428], [-4.37, 6.202, 9.388], [-2.23, 5.849, 9.417], [-4.593, 0.147, 9.639], [-5.168, 2.296, 9.661], [-7.938, 4.162, 9.713], [-10.425, 7.364, 10.9], [-4.986, 4.893, 11.02], [-2.061, 3.374, 11.035], [-3.862, 7.481, 11.066], [-1.264, 1.314, 11.177], [-7.112, 5.449, 11.177], [-3.351, 0.905, 11.279], [-7.818, 1.244, 11.336], [-8.344, 7.261, 11.34], [-4.188, 2.961, 11.419], [-8.08, 4.243, 12.674], [-10.726, 6.22, 12.712], [-4.186, 6.062, 12.686], [-5.409, 1.912, 12.963], [-1.462, 4.124, 12.969], [-4.371, 0.003, 12.946], [-6.268, 6.362, 13.063], [-7.499, 2.205, 13.2], [-0.939, 2.032, 13.27], [-3.609, 4.036, 13.396], [-7.502, 5.299, 14.492], [-3.351, 1.014, 14.655], [-3.867, 7.023, 14.58], [-8.323, 7.344, 14.676], [-10.41, 6.982, 14.688], [-4.591, 2.817, 14.808], [-7.846, 0.828, 14.965], [-9.612, 4.857, 14.968], [-6.697, 3.395, 14.964], [-1.268, 0.887, 15.007], [-3.795, 4.082, 16.561], [-6.504, 5.937, 16.341], [-7.112, 8.092, 16.308], [-9.57, 2.367, 16.698], [-4.356, 6.157, 16.474], [-7.372, 2.161, 16.597], [-5.256, 1.63, 16.576], [-1.645, 4.337, 16.842], [-10.979, 6.467, 16.729], [-2.049, -0.114, 16.851], [-4.561, 2.802, 18.263], [-8.308, 1.654, 19.474], [-7.746, 7.553, 18.332], [-6.719, 3.358, 18.213], [-7.242, 5.396, 18.254], [-1.826, 1.32, 18.355], [-9.353, 5.014, 18.618], [-5.38, 5.928, 19.402], [-2.915, 5.284, 19.419], [-10.017, 7.328, 18.399], [-9.985, 8.865, 20.56], [-10.845, 11.483, 20.482], [-14.953, 10.154, 20.543], [-11.83, 14.173, 20.626], [-15.959, 13.002, 20.564], [-16.732, 15.678, 20.608], [-7.627, 8.208, 20.272], [-8.548, 10.946, 20.727], [-12.513, 9.442, 20.744], [-9.538, 13.66, 20.808], [-13.417, 12.451, 20.406], [-14.387, 15.031, 20.628], [-8.096, 9.547, 22.498], [-9.067, 12.282, 22.554], [-12.961, 10.903, 22.48], [-10.031, 15.084, 22.489], [-13.925, 13.641, 22.458], [-11.972, 8.157, 22.534], [-12.43, 15.721, 22.479], [-10.532, 10.237, 22.528], [-14.475, 8.82, 22.512], [-11.525, 12.948, 22.489], [-15.358, 11.59, 22.517], [-16.341, 14.366, 22.532], [-10.036, 8.832, 24.46], [-11.011, 11.588, 24.46], [-14.909, 10.21, 24.46], [-11.985, 14.345, 24.46], [-15.884, 12.967, 24.46], [-16.858, 15.723, 24.46], [-7.6, 8.142, 24.46], [-8.574, 10.899, 24.46], [-12.473, 9.521, 24.46], [-9.549, 13.656, 24.46], [-13.447, 12.278, 24.46], [-14.422, 15.034, 24.46], [-8.087, 9.521, 26.543], [-9.062, 12.278, 26.543], [-12.96, 10.899, 26.543], [-10.036, 15.034, 26.543], [-13.935, 13.656, 26.543], [-11.985, 8.143, 26.543], [-12.473, 15.723, 26.543], [-10.523, 10.21, 26.543], [-14.422, 8.832, 26.543], [-11.498, 12.967, 26.543], [-15.397, 11.588, 26.543], [-16.371, 14.345, 26.543]]}, "structure_relaxed_by_DFT": {"cell_angstrom": [[-2.924, 8.27, 0.0], [-8.772, 0.0, 0.0], [0.0, 0.0, 32.043]], "elements": ["O", "O", "In", "O", "In", "In", "O", "In", "O", "O", "In", "O", "O", "O", "In", "In", "O", "O", "O", "In", "O", "O", "In", "O", "In", "In", "O", "In", "O", "O", "In", "O", "O", "O", "In", "In", "O", "O", "O", "In", "O", "O", "In", "O", "In", "In", "O", "In", "O", "O", "In", "O", "O", "O", "In", "In", "O", "O", "O", "In", "O", "O", "In", "O", "In", "In", "O", "In", "O", "O", "In", "O", "O", "O", "In", "In", "O", "O", "O", "In", "Cr", "Cr", "Cr", "Cr", "Cr", "Cr", "Cr", "Cr", "Cr", "Cr", "Cr", "Cr", "Cr", "Cr", "Cr", "Cr", "Cr", "Cr", "Cr", "Cr", "Cr", "Cr", "Cr", "Cr", "Cr", "Cr", "Cr", "Cr", "Cr", "Cr", "Cr", "Cr", "Cr", "Cr", "Cr", "Cr", "Cr", "Cr", "Cr", "Cr", "Cr", "Cr", "Cr", "Cr", "Cr", "Cr", "Cr", "Cr"], "positions_angstrom": [[-2.297, 0.1, 5.5], [-5.029, 2.054, 5.558], [-7.102, 1.827, 5.794], [-2.67, 5.756, 5.714], [-7.319, 8.248, 5.914], [-10.227, 4.133, 5.922], [-9.108, 2.392, 5.707], [-4.64, 6.4, 6.093], [-6.766, 6.178, 6.046], [-9.488, 8.102, 6.023], [-1.639, 1.166, 7.237], [-9.19, 5.175, 7.426], [-6.83, 2.932, 7.524], [-2.48, 3.176, 7.482], [-4.596, 2.817, 7.577], [-10.438, 6.943, 7.495], [-4.889, 4.915, 7.729], [-3.763, 0.78, 7.808], [-3.724, 7.526, 7.733], [-7.096, 5.075, 7.827], [-9.633, 8.266, 9.02], [-0.692, 1.842, 9.082], [-10.03, 3.982, 9.168], [-6.516, 6.555, 9.336], [-7.315, 2.078, 9.428], [-4.37, 6.202, 9.388], [-2.23, 5.849, 9.417], [-4.593, 0.147, 9.639], [-5.168, 2.296, 9.661], [-7.938, 4.162, 9.713], [-10.425, 7.364, 10.9], [-4.986, 4.893, 11.02], [-2.061, 3.374, 11.035], [-3.862, 7.481, 11.066], [-1.264, 1.314, 11.177], [-7.112, 5.449, 11.177], [-3.351, 0.905, 11.279], [-7.818, 1.244, 11.336], [-8.344, 7.261, 11.34], [-4.188, 2.961, 11.419], [-8.065, 4.232, 12.662], [-10.726, 6.212, 12.688], [-4.183, 6.062, 12.704], [-5.412, 1.929, 12.941], [-1.457, 4.121, 12.978], [-4.372, 0.003, 12.951], [-6.265, 6.352, 13.04], [-7.504, 2.193, 13.22], [-0.958, 2.038, 13.235], [-3.613, 4.034, 13.368], [-7.488, 5.27, 14.495], [-3.332, 1.008, 14.596], [-3.856, 6.99, 14.6], [-8.314, 7.326, 14.651], [-10.404, 6.959, 14.692], [-4.602, 2.842, 14.784], [-7.85, 0.786, 14.834], [-9.608, 4.864, 14.954], [-6.75, 3.347, 15.025], [-1.25, 0.886, 14.981], [-3.774, 4.129, 16.501], [-6.455, 5.927, 16.29], [-7.101, 8.111, 16.249], [-9.602, 2.39, 16.648], [-4.309, 6.185, 16.535], [-7.354, 2.011, 16.682], [-5.149, 1.713, 16.523], [-1.617, 4.345, 16.871], [-10.911, 6.42, 16.779], [-2.049, -0.106, 16.82], [-4.466, 2.878, 18.163], [-8.503, 1.75, 19.372], [-7.919, 7.546, 18.154], [-6.712, 3.397, 18.455], [-7.272, 5.476, 18.163], [-1.826, 1.33, 18.31], [-9.374, 4.581, 18.927], [-5.502, 6.053, 19.304], [-3.012, 5.414, 19.314], [-10.115, 7.851, 18.158], [-10.181, 9.082, 20.567], [-11.107, 11.718, 20.14], [-15.017, 10.374, 20.49], [-11.948, 14.36, 20.457], [-16.067, 13.21, 20.511], [-16.876, 15.85, 20.536], [-7.723, 8.278, 20.215], [-8.69, 11.134, 20.512], [-12.64, 9.631, 20.747], [-9.651, 13.858, 20.758], [-13.622, 12.466, 20.379], [-14.411, 15.155, 20.531], [-8.191, 9.672, 22.572], [-9.17, 12.426, 22.627], [-13.063, 11.074, 22.597], [-10.152, 15.216, 22.616], [-14.032, 13.798, 22.598], [-12.086, 8.298, 22.651], [-12.556, 15.882, 22.586], [-10.622, 10.377, 22.641], [-14.565, 8.983, 22.62], [-11.611, 13.1, 22.604], [-15.503, 11.748, 22.583], [-16.447, 14.511, 22.651], [-10.14, 8.989, 24.706], [-11.114, 11.745, 24.706], [-15.013, 10.367, 24.706], [-12.089, 14.502, 24.706], [-15.988, 13.124, 24.706], [-16.962, 15.88, 24.706], [-7.703, 8.3, 24.706], [-8.678, 11.056, 24.706], [-12.576, 9.678, 24.706], [-9.652, 13.813, 24.706], [-13.551, 12.434, 24.706], [-14.526, 15.191, 24.706], [-8.19, 9.678, 26.788], [-9.165, 12.435, 26.788], [-13.064, 11.056, 26.788], [-10.14, 15.191, 26.788], [-14.038, 13.813, 26.788], [-12.089, 8.3, 26.788], [-12.576, 15.88, 26.788], [-10.627, 10.367, 26.788], [-14.526, 8.989, 26.788], [-11.602, 13.124, 26.788], [-15.5, 11.745, 26.788], [-16.475, 14.502, 26.788]]}, "notes_on_the_results": {"known_limit": "The size of a negative barrier is unsure. Such a value says only that this method finds no barrier, with r²SCAN+rVV10's Fermi level above even HSE06's bulk conduction edge. Electrons can then enter the ceramic and bend its bands over 1 to 3 nm, so the value depends on the depth at which it's read, which here is the middle of a thin slab. On TiO₂ and titanates, and less so on NaTaO₃ and WO₃, a negative value may come more from the line-up than from bending, as it depends on which atoms place the edge. Which atoms place the edge correctly wasn't established.", "warnings": ["The ceramic's top, from which the height is taken, is at its highest O, and 0.86 Å above the bare face's. Of the atoms in its outer 1 Å, 5 of 6 O have risen by 0.26 to 1.03 Å, 1 of 4 In has risen by 0.11 Å and 1 of 4 In has sunk by 0.12 Å. The rest have kept their heights within 0.1 Å.", "Relaxed from where they part, the two sides would give 3.83 J/m². The work to part is less, since a side lies lower when it's relaxed as it was first made."]}, "run_times": ["search of a film's placings with PET-MAD (128 atoms): 215 s on 16 vCPUs (AMD EPYC).", "r²SCAN+rVV10 relaxation of a slab in our DFT code (128 atoms): 1,894 s on 60 vCPUs (AMD EPYC).", "r²SCAN+rVV10 relaxation of a slab in our DFT code, 6 runs (48 to 80 atoms): 66 to 827 s each on 16 vCPUs (AMD EPYC).", "r²SCAN+rVV10 levels of a slab in our DFT code (128 atoms): 91 s on 60 vCPUs (AMD EPYC)."]}